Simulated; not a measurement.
{"material": "amorphous Sc₀.₆Ti₀.₄O₁.₇ on GaN", "family": "amorphous insulators on GaN and silicon carbide", "design": {"channel": "GaN", "host": "Sc", "guest": "Ti", "share": 0.4, "nitrogen": 0}, "what": "one periodic stack of amorphous Sc₀.₆Ti₀.₄O₁.₇ and GaN(0001), with two interfaces", "formula": "Ga120Sc24Ti16H18N120O77", "method": "Quenched from the melt with the learned potential PET-MAD, and partly relaxed in r²SCAN with the channel's inner planes held. The barriers use this stack's line-up, HSE06 edges for the channel, and dielectric-dependent PBE0 edges for the vibrating glass. The channel is two mirrored halves, whose backs are capped with hydrogen and face each other across a gap.", "check_against_measurements": {"summary": "Barriers for holes were compared with 18 photoemission values from three groups, mostly of simple oxides on GaN. A change of insulator within one group's values was 0.63 eV off, against 1.03 eV for predicting no change, but among the metal oxides alone it was hardly better than predicting no change. Barriers for electrons failed the same check (1.6 eV off, no better than no change), and oxynitrides, the interface's own dipole and the other properties are unchecked.", "properties": {"barrier for holes": {"bar": "missed, with an error in a change of 0.63 eV, where 0.5 was allowed and predicting no change gives 1.03", "least_change_taken_as_resolved": "0.65 eV"}}, "failed": {"barrier for electrons": "an error in a change of 1.63 eV, against a bar of 0.50 and 1.60 for predicting no change"}}, "known_limit": "Against 12 measured cases on GaN and SiC, ten of this method's conduction edges were within about 0.8 eV, as often high as low. MgO's was about 3 eV too low, and that of an oxide of Al and Ti 1.5 eV too high. So a change in the barrier for electrons between insulators was no better than predicting none.", "caveats": ["By our own rule, a cell is partly crystallised if its cations' strongest Bragg peak is over half a perfect crystal's. Glassy ones have 0.15 to 0.4 of it, and some lie between.", "The hybrid's gaps of these glasses can miss those of real films by about 2 eV either way. Silica's is 9.9 eV against a measured 8.9 (Afanas'ev and Stesmans, 2000), and MgO's barriers on GaN are 2.3 eV for holes and 0.1 for electrons, against a measured 1.2 and 2.8 (Supardan and colleagues, 2019)."], "quench_ps": 13.8, "partly_crystallised": false, "strongest_bragg_peak_of_the_cations": 0.281, "barriers_ev": {"electrons": 0.928, "holes": 1.149}, "r2scan_gap_at_one_k_point_ev": 2.386, "largest_force_left_ev_angstrom": 0.072, "structure_from_learned_potential": {"lattice_angstrom": [[9.567, 5.524, 0.0], [-9.567, 5.524, 0.0], [0.0, 0.0, 44.382]], "sites_fractional": [["Ga", 0.0014, 0.4977, 0.6331], ["Ga", 0.1712, 0.8318, 0.6296], ["Ga", 0.0063, 0.9982, 0.6301], ["Ga", 0.1717, 0.3369, 0.6322], ["Ga", 0.3381, 0.6678, 0.6332], ["Ga", 0.3364, 0.1656, 0.632], ["Ga", 0.5039, 0.5026, 0.6328], ["Ga", 0.675, 0.8338, 0.6344], ["Ga", 0.5067, 0.0057, 0.6302], ["Ga", 0.6721, 0.3329, 0.6331], ["Ga", 0.8354, 0.665, 0.6322], ["Ga", 0.8348, 0.1645, 0.6328], ["N", 0.1693, 0.6628, 0.618], ["N", 0.3376, 0.0019, 0.6163], ["N", 0.1719, 0.1696, 0.6178], ["N", 0.3388, 0.5027, 0.6177], ["N", 0.5073, 0.8353, 0.6189], ["N", 0.5039, 0.3341, 0.6192], ["N", 0.6692, 0.6667, 0.6178], ["N", 0.8383, 0.9999, 0.6181], ["N", 0.6732, 0.1704, 0.6169], ["N", 0.8358, 0.4986, 0.6177], ["N", 0.0021, 0.8291, 0.6168], ["N", 0.0018, 0.3315, 0.618], ["Ga", 0.1668, 0.6651, 0.5738], ["Ga", 0.334, 0.0007, 0.573], ["Ga", 0.1678, 0.1676, 0.5737], ["Ga", 0.334, 0.5003, 0.5739], ["Ga", 0.5012, 0.833, 0.5743], ["Ga", 0.5011, 0.3339, 0.5744], ["Ga", 0.6667, 0.6668, 0.574], ["Ga", 0.8332, 0.9998, 0.574], ["Ga", 0.668, 0.1678, 0.5734], ["Ga", 0.8337, 0.4997, 0.574], ["Ga", 0.9996, 0.8321, 0.5731], ["Ga", 0.9998, 0.3328, 0.5741], ["N", 0.0, 0.5, 0.5592], ["N", 0.1667, 0.8333, 0.5592], ["N", 0.0, 0.0, 0.5592], ["N", 0.1667, 0.3333, 0.5592], ["N", 0.3333, 0.6667, 0.5592], ["N", 0.3333, 0.1667, 0.5592], ["N", 0.5, 0.5, 0.5592], ["N", 0.6667, 0.8333, 0.5592], ["N", 0.5, 0.0, 0.5592], ["N", 0.6667, 0.3333, 0.5592], ["N", 0.8333, 0.6667, 0.5592], ["N", 0.8333, 0.1667, 0.5592], ["Ga", 0.0, 0.5, 0.5151], ["Ga", 0.1667, 0.8333, 0.5151], ["Ga", 0.0, 0.0, 0.5151], ["Ga", 0.1667, 0.3333, 0.5151], ["Ga", 0.3333, 0.6667, 0.5151], ["Ga", 0.3333, 0.1667, 0.5151], ["Ga", 0.5, 0.5, 0.5151], ["Ga", 0.6667, 0.8333, 0.5151], ["Ga", 0.5, 0.0, 0.5151], ["Ga", 0.6667, 0.3333, 0.5151], ["Ga", 0.8333, 0.6667, 0.5151], ["Ga", 0.8333, 0.1667, 0.5151], ["N", 0.1667, 0.6667, 0.5007], ["N", 0.3333, 1.0, 0.5007], ["N", 0.1667, 0.1667, 0.5007], ["N", 0.3333, 0.5, 0.5007], ["N", 0.5, 0.8333, 0.5007], ["N", 0.5, 0.3333, 0.5007], ["N", 0.6667, 0.6667, 0.5007], ["N", 0.8333, 1.0, 0.5007], ["N", 0.6667, 0.1667, 0.5007], ["N", 0.8333, 0.5, 0.5007], ["N", 0.0, 0.8333, 0.5007], ["N", 1.0, 0.3333, 0.5007], ["Ga", 0.1667, 0.6667, 0.4566], ["Ga", 0.3333, 1.0, 0.4566], ["Ga", 0.1667, 0.1667, 0.4566], ["Ga", 0.3333, 0.5, 0.4566], ["Ga", 0.5, 0.8333, 0.4566], ["Ga", 0.5, 0.3333, 0.4566], ["Ga", 0.6667, 0.6667, 0.4566], ["Ga", 0.8333, 1.0, 0.4566], ["Ga", 0.6667, 0.1667, 0.4566], ["Ga", 0.8333, 0.5, 0.4566], ["Ga", 0.0, 0.8333, 0.4566], ["Ga", 1.0, 0.3333, 0.4566], ["N", 0.0, 0.5, 0.4422], ["N", 0.1667, 0.8333, 0.4422], ["N", 0.0, 0.0, 0.4422], ["N", 0.1667, 0.3333, 0.4422], ["N", 0.3333, 0.6667, 0.4422], ["N", 0.3333, 0.1667, 0.4422], ["N", 0.5, 0.5, 0.4422], ["N", 0.6667, 0.8333, 0.4422], ["N", 0.5, 0.0, 0.4422], ["N", 0.6667, 0.3333, 0.4422], ["N", 0.8333, 0.6667, 0.4422], ["N", 0.8333, 0.1667, 0.4422], ["Ga", 0.0, 0.5, 0.3981], ["Ga", 0.1667, 0.8333, 0.3981], ["Ga", 0.0, 0.0, 0.3981], ["Ga", 0.1667, 0.3333, 0.3981], ["Ga", 0.3333, 0.6667, 0.3981], ["Ga", 0.3333, 0.1667, 0.3981], ["Ga", 0.5, 0.5, 0.3981], ["Ga", 0.6667, 0.8333, 0.3981], ["Ga", 0.5, 0.0, 0.3981], ["Ga", 0.6667, 0.3333, 0.3981], ["Ga", 0.8333, 0.6667, 0.3981], ["Ga", 0.8333, 0.1667, 0.3981], ["N", 0.1667, 0.6667, 0.3837], ["N", 0.3333, 1.0, 0.3837], ["N", 0.1667, 0.1667, 0.3837], ["N", 0.3333, 0.5, 0.3837], ["N", 0.5, 0.8333, 0.3837], ["N", 0.5, 0.3333, 0.3837], ["N", 0.6667, 0.6667, 0.3837], ["N", 0.8333, 1.0, 0.3837], ["N", 0.6667, 0.1667, 0.3837], ["N", 0.8333, 0.5, 0.3837], ["N", 0.0, 0.8333, 0.3837], ["N", 1.0, 0.3333, 0.3837], ["H", 0.3333, 1.0, 0.3607], ["H", 0.1667, 0.1667, 0.3607], ["H", 0.3333, 0.5, 0.3607], ["H", 0.5, 0.8333, 0.3607], ["H", 0.6667, 0.6667, 0.3607], ["H", 0.6667, 0.1667, 0.3607], ["H", 0.8333, 0.5, 0.3607], ["H", 0.0, 0.8333, 0.3607], ["H", 1.0, 0.3333, 0.3607], ["Ga", 0.9996, 0.5078, 0.9973], ["Ga", 0.1616, 0.8341, 0.9983], ["Ga", 0.9962, 0.9989, 0.0008], ["Ga", 0.1613, 0.333, 0.0003], ["Ga", 0.3296, 0.6677, 0.9992], ["Ga", 0.3298, 0.1656, 0.0024], ["Ga", 0.4934, 0.4982, 0.0022], ["Ga", 0.6611, 0.8322, 0.0016], ["Ga", 0.5009, 0.0044, 0.9995], ["Ga", 0.6667, 0.3347, 0.0001], ["Ga", 0.8258, 0.6663, 0.9992], ["Ga", 0.829, 0.1705, 0.9999], ["N", 0.1636, 0.67, 0.0141], ["N", 0.3306, 0.9986, 0.0141], ["N", 0.1617, 0.1658, 0.0151], ["N", 0.3278, 0.4997, 0.015], ["N", 0.4965, 0.836, 0.0142], ["N", 0.4994, 0.3336, 0.0147], ["N", 0.6605, 0.665, 0.0151], ["N", 0.8297, 0.0026, 0.0143], ["N", 0.6646, 0.1688, 0.0153], ["N", 0.8317, 0.5027, 0.0139], ["N", 0.9943, 0.8307, 0.014], ["N", 0.9966, 0.338, 0.0128], ["Ga", 0.1658, 0.667, 0.0578], ["Ga", 0.3328, 0.9988, 0.0583], ["Ga", 0.1658, 0.1666, 0.0589], ["Ga", 0.3324, 0.5003, 0.0587], ["Ga", 0.499, 0.8336, 0.0583], ["Ga", 0.5007, 0.3335, 0.0588], ["Ga", 0.6667, 0.6666, 0.0589], ["Ga", 0.8331, 0.0008, 0.0584], ["Ga", 0.6663, 0.1667, 0.0587], ["Ga", 0.8338, 0.5006, 0.0579], ["Ga", 0.9997, 0.8326, 0.0581], ["Ga", 0.9995, 0.3347, 0.0577], ["N", 0.0, 0.5, 0.0729], ["N", 0.1667, 0.8333, 0.0729], ["N", 0.0, 0.0, 0.0729], ["N", 0.1667, 0.3333, 0.0729], ["N", 0.3333, 0.6667, 0.0729], ["N", 0.3333, 0.1667, 0.0729], ["N", 0.5, 0.5, 0.0729], ["N", 0.6667, 0.8333, 0.0729], ["N", 0.5, 0.0, 0.0729], ["N", 0.6667, 0.3333, 0.0729], ["N", 0.8333, 0.6667, 0.0729], ["N", 0.8333, 0.1667, 0.0729], ["Ga", 0.0, 0.5, 0.117], ["Ga", 0.1667, 0.8333, 0.117], ["Ga", 0.0, 0.0, 0.117], ["Ga", 0.1667, 0.3333, 0.117], ["Ga", 0.3333, 0.6667, 0.117], ["Ga", 0.3333, 0.1667, 0.117], ["Ga", 0.5, 0.5, 0.117], ["Ga", 0.6667, 0.8333, 0.117], ["Ga", 0.5, 0.0, 0.117], ["Ga", 0.6667, 0.3333, 0.117], ["Ga", 0.8333, 0.6667, 0.117], ["Ga", 0.8333, 0.1667, 0.117], ["N", 0.1667, 0.6667, 0.1315], ["N", 0.3333, 1.0, 0.1315], ["N", 0.1667, 0.1667, 0.1315], ["N", 0.3333, 0.5, 0.1315], ["N", 0.5, 0.8333, 0.1315], ["N", 0.5, 0.3333, 0.1315], ["N", 0.6667, 0.6667, 0.1315], ["N", 0.8333, 1.0, 0.1315], ["N", 0.6667, 0.1667, 0.1315], ["N", 0.8333, 0.5, 0.1315], ["N", 0.0, 0.8333, 0.1315], ["N", 1.0, 0.3333, 0.1315], ["Ga", 0.1667, 0.6667, 0.1756], ["Ga", 0.3333, 1.0, 0.1756], ["Ga", 0.1667, 0.1667, 0.1756], ["Ga", 0.3333, 0.5, 0.1756], ["Ga", 0.5, 0.8333, 0.1756], ["Ga", 0.5, 0.3333, 0.1756], ["Ga", 0.6667, 0.6667, 0.1756], ["Ga", 0.8333, 1.0, 0.1756], ["Ga", 0.6667, 0.1667, 0.1756], ["Ga", 0.8333, 0.5, 0.1756], ["Ga", 0.0, 0.8333, 0.1756], ["Ga", 1.0, 0.3333, 0.1756], ["N", 0.0, 0.5, 0.19], ["N", 0.1667, 0.8333, 0.19], ["N", 0.0, 0.0, 0.19], ["N", 0.1667, 0.3333, 0.19], ["N", 0.3333, 0.6667, 0.19], ["N", 0.3333, 0.1667, 0.19], ["N", 0.5, 0.5, 0.19], ["N", 0.6667, 0.8333, 0.19], ["N", 0.5, 0.0, 0.19], ["N", 0.6667, 0.3333, 0.19], ["N", 0.8333, 0.6667, 0.19], ["N", 0.8333, 0.1667, 0.19], ["Ga", 0.0, 0.5, 0.2341], ["Ga", 0.1667, 0.8333, 0.2341], ["Ga", 0.0, 0.0, 0.2341], ["Ga", 0.1667, 0.3333, 0.2341], ["Ga", 0.3333, 0.6667, 0.2341], ["Ga", 0.3333, 0.1667, 0.2341], ["Ga", 0.5, 0.5, 0.2341], ["Ga", 0.6667, 0.8333, 0.2341], ["Ga", 0.5, 0.0, 0.2341], ["Ga", 0.6667, 0.3333, 0.2341], ["Ga", 0.8333, 0.6667, 0.2341], ["Ga", 0.8333, 0.1667, 0.2341], ["N", 0.1667, 0.6667, 0.2485], ["N", 0.3333, 1.0, 0.2485], ["N", 0.1667, 0.1667, 0.2485], ["N", 0.3333, 0.5, 0.2485], ["N", 0.5, 0.8333, 0.2485], ["N", 0.5, 0.3333, 0.2485], ["N", 0.6667, 0.6667, 0.2485], ["N", 0.8333, 1.0, 0.2485], ["N", 0.6667, 0.1667, 0.2485], ["N", 0.8333, 0.5, 0.2485], ["N", 0.0, 0.8333, 0.2485], ["N", 1.0, 0.3333, 0.2485], ["H", 0.3333, 1.0, 0.2715], ["H", 0.1667, 0.1667, 0.2715], ["H", 0.3333, 0.5, 0.2715], ["H", 0.5, 0.8333, 0.2715], ["H", 0.6667, 0.6667, 0.2715], ["H", 0.6667, 0.1667, 0.2715], ["H", 0.8333, 0.5, 0.2715], ["H", 0.0, 0.8333, 0.2715], ["H", 1.0, 0.3333, 0.2715], ["O", 0.2027, 0.8512, 0.6705], ["Ti", 0.6826, 0.6649, 0.7005], ["O", 0.1875, 0.4356, 0.8435], ["O", 0.2733, 0.9244, 0.7223], ["O", 0.9795, 0.3607, 0.7924], ["O", 0.6826, 0.174, 0.7814], ["O", 0.7365, 0.7086, 0.7879], ["O", 0.6678, 0.3203, 0.6759], ["O", 0.2191, 0.196, 0.8235], ["O", 0.6704, 0.5046, 0.7194], ["O", 0.5492, 0.3564, 0.7922], ["O", 0.1667, 0.4552, 0.7292], ["O", 0.5275, 0.8356, 0.7899], ["Sc", 0.7975, 0.9858, 0.9387], ["O", 0.9701, 0.9375, 0.7918], ["Ti", 0.0146, 0.8939, 0.9274], ["O", 0.7169, 0.8273, 0.675], ["O", 0.0338, 0.9858, 0.671], ["Sc", 0.7146, 0.5286, 0.8111], ["O", 0.9772, 0.477, 0.6744], ["O", 0.1687, 0.3177, 0.9586], ["Ti", 0.3164, 0.3205, 0.9433], ["O", 0.9683, 0.724, 0.9089], ["O", 0.5172, 0.0482, 0.9582], ["Sc", 0.0, 0.3236, 0.6966], ["Ti", 0.4647, 0.9106, 0.8174], ["Sc", 0.402, 0.3764, 0.8141], ["O", 0.1561, 0.6103, 0.7778], ["O", 0.8151, 0.6369, 0.6732], ["O", 0.0316, 0.1226, 0.8636], ["O", 0.3852, 0.0025, 0.7998], ["Sc", 0.6856, 0.6759, 0.8657], ["Sc", 0.3391, 0.013, 0.9339], ["O", 0.3572, 0.7594, 0.7377], ["Sc", 0.1827, 0.0016, 0.8026], ["O", 0.3174, 0.6652, 0.959], ["O", 0.692, 0.031, 0.9055], ["Ti", 0.7541, 0.197, 0.8191], ["O", 0.3271, 0.326, 0.7219], ["Sc", 0.8505, 0.5124, 0.7011], ["O", 0.8846, 0.2381, 0.8548], ["Ti", 0.7889, 0.888, 0.7988], ["O", 0.3343, 0.4762, 0.7852], ["Sc", 0.0347, 0.7448, 0.8644], ["O", 0.7464, 0.8627, 0.8416], ["O", 0.8522, 0.0994, 0.8074], ["Ti", 0.5522, 0.8293, 0.7468], ["Sc", 0.8404, 0.5251, 0.9324], ["O", 0.1614, 0.8569, 0.9565], ["Ti", 0.6609, 0.1625, 0.7011], ["O", 0.4704, 0.4799, 0.9593], ["Sc", 0.4964, 0.1791, 0.7706], ["O", 0.8434, 0.6497, 0.8489], ["O", 0.7907, 0.6505, 0.9576], ["Sc", 0.8281, 0.0295, 0.8701], ["O", 0.0952, 0.2437, 0.7738], ["O", 0.0953, 0.014, 0.7252], ["O", 0.8837, 0.9238, 0.9055], ["O", 0.1219, 0.8311, 0.7756], ["Sc", 0.9173, 0.7611, 0.7614], ["O", 0.6572, 0.8177, 0.9599], ["O", 0.8756, 0.575, 0.7817], ["O", 0.3327, 0.1531, 0.6749], ["Ti", 0.1804, 0.7572, 0.7468], ["Sc", 0.6203, 0.6442, 0.9355], ["O", 0.9803, 0.1621, 0.7238], ["Sc", 0.5002, 0.3328, 0.7007], ["O", 0.0122, 0.667, 0.7283], ["O", 0.7957, 0.3885, 0.8276], ["O", 0.1776, 0.3677, 0.6731], ["O", 0.6114, 0.0478, 0.8397], ["Sc", 0.0567, 0.2387, 0.8258], ["O", 0.6964, 0.3391, 0.9584], ["Ti", 0.6729, 0.1897, 0.9335], ["O", 0.6475, 0.5148, 0.9022], ["Sc", 0.337, 0.5145, 0.7005], ["O", 0.3756, 0.7777, 0.8482], ["O", 0.8268, 0.1552, 0.6747], ["O", 0.003, 0.5431, 0.9561], ["O", 0.5405, 0.6804, 0.7246], ["Ti", 0.5133, 0.326, 0.8905], ["Sc", 0.8976, 0.4127, 0.8681], ["Ti", 0.1768, 0.4487, 0.77], ["O", 0.5222, 0.0302, 0.6714], ["O", 0.5993, 0.7374, 0.8987], ["Sc", 0.4799, 0.8279, 0.8916], ["O", 0.2893, 0.1499, 0.7687], ["Sc", 0.2113, 0.1243, 0.8671], ["O", 0.5914, 0.9784, 0.7211], ["Ti", 0.1819, 0.1898, 0.7435], ["O", 0.3515, 0.6801, 0.675], ["O", 0.0705, 0.57, 0.889], ["Ti", 0.193, 0.99, 0.6922], ["Ti", 0.2234, 0.5929, 0.8618], ["O", 0.3187, 0.6221, 0.8962], ["O", 0.0715, 0.6131, 0.8362], ["O", 0.3404, 0.3062, 0.9026], ["Sc", 0.896, 0.9768, 0.7018], ["O", 0.8299, 0.7916, 0.7236], ["O", 0.3294, 0.1772, 0.9604], ["Ti", 0.9913, 0.5301, 0.8004], ["O", 0.8037, 0.1583, 0.9578], ["O", 0.502, 0.5043, 0.6756], ["Sc", 0.3875, 0.8613, 0.6958], ["O", 0.1517, 0.9358, 0.8466], ["O", 0.1739, 0.0154, 0.9087], ["Sc", 0.8659, 0.1665, 0.7606], ["O", 0.9713, 0.9811, 0.9596], ["O", 0.8227, 0.2893, 0.7235], ["O", 0.5603, 0.535, 0.837], ["O", 0.4426, 0.2586, 0.8552], ["O", 0.5094, 0.1784, 0.9107], ["O", 0.7821, 0.3472, 0.9049], ["Sc", 0.1933, 0.6702, 0.9302], ["O", 0.3351, 0.8601, 0.9101], ["O", 0.5388, 0.1977, 0.7256], ["O", 0.7537, 0.9474, 0.7589]]}, "structure_after_r2scan": {"lattice_angstrom": [[9.567, 5.524, 0.0], [-9.567, 5.524, 0.0], [0.0, 0.0, 44.382]], "sites_fractional": [["Ga", 0.0013, 0.4964, 0.6331], ["Ga", 0.1711, 0.8306, 0.6297], ["Ga", 0.0065, 0.9969, 0.6302], ["Ga", 0.1716, 0.3358, 0.6322], ["Ga", 0.3384, 0.6666, 0.633], ["Ga", 0.3363, 0.1638, 0.6319], ["Ga", 0.5037, 0.5008, 0.633], ["Ga", 0.6756, 0.8323, 0.6345], ["Ga", 0.5066, 0.0042, 0.6304], ["Ga", 0.6719, 0.3312, 0.6331], ["Ga", 0.8349, 0.6628, 0.6325], ["Ga", 0.8347, 0.1634, 0.6326], ["N", 0.1695, 0.6619, 0.618], ["N", 0.3378, 0.0006, 0.6164], ["N", 0.1721, 0.1684, 0.6179], ["N", 0.339, 0.5015, 0.6178], ["N", 0.5079, 0.8345, 0.619], ["N", 0.5039, 0.3327, 0.6192], ["N", 0.6692, 0.6651, 0.618], ["N", 0.8386, 0.9986, 0.6182], ["N", 0.6729, 0.1688, 0.6169], ["N", 0.8356, 0.4971, 0.6178], ["N", 0.0018, 0.8275, 0.617], ["N", 0.002, 0.3305, 0.618], ["Ga", 0.1668, 0.6651, 0.5739], ["Ga", 0.3341, 0.0006, 0.573], ["Ga", 0.1677, 0.1676, 0.5737], ["Ga", 0.3343, 0.5004, 0.574], ["Ga", 0.5014, 0.8331, 0.5744], ["Ga", 0.5009, 0.3336, 0.5744], ["Ga", 0.6669, 0.6667, 0.5741], ["Ga", 0.8333, 0.9997, 0.5741], ["Ga", 0.668, 0.1677, 0.5734], ["Ga", 0.8337, 0.4996, 0.5741], ["Ga", 0.9995, 0.8318, 0.5733], ["Ga", 1.0, 0.3329, 0.5741], ["N", 0.0, 0.5, 0.5592], ["N", 0.1667, 0.8333, 0.5592], ["N", 0.0, 0.0, 0.5592], ["N", 0.1667, 0.3333, 0.5592], ["N", 0.3333, 0.6667, 0.5592], ["N", 0.3333, 0.1667, 0.5592], ["N", 0.5, 0.5, 0.5592], ["N", 0.6667, 0.8333, 0.5592], ["N", 0.5, 0.0, 0.5592], ["N", 0.6667, 0.3333, 0.5592], ["N", 0.8333, 0.6667, 0.5592], ["N", 0.8333, 0.1667, 0.5592], ["Ga", 0.0, 0.5, 0.5151], ["Ga", 0.1667, 0.8333, 0.5151], ["Ga", 0.0, 0.0, 0.5151], ["Ga", 0.1667, 0.3333, 0.5151], ["Ga", 0.3333, 0.6667, 0.5151], ["Ga", 0.3333, 0.1667, 0.5151], ["Ga", 0.5, 0.5, 0.5151], ["Ga", 0.6667, 0.8333, 0.5151], ["Ga", 0.5, 0.0, 0.5151], ["Ga", 0.6667, 0.3333, 0.5151], ["Ga", 0.8333, 0.6667, 0.5151], ["Ga", 0.8333, 0.1667, 0.5151], ["N", 0.1667, 0.6667, 0.5007], ["N", 0.3333, 1.0, 0.5007], ["N", 0.1667, 0.1667, 0.5007], ["N", 0.3333, 0.5, 0.5007], ["N", 0.5, 0.8333, 0.5007], ["N", 0.5, 0.3333, 0.5007], ["N", 0.6667, 0.6667, 0.5007], ["N", 0.8333, 1.0, 0.5007], ["N", 0.6667, 0.1667, 0.5007], ["N", 0.8333, 0.5, 0.5007], ["N", 0.0, 0.8333, 0.5007], ["N", 1.0, 0.3333, 0.5007], ["Ga", 0.1667, 0.6667, 0.4566], ["Ga", 0.3333, 1.0, 0.4566], ["Ga", 0.1667, 0.1667, 0.4566], ["Ga", 0.3333, 0.5, 0.4566], ["Ga", 0.5, 0.8333, 0.4566], ["Ga", 0.5, 0.3333, 0.4566], ["Ga", 0.6667, 0.6667, 0.4566], ["Ga", 0.8333, 1.0, 0.4566], ["Ga", 0.6667, 0.1667, 0.4566], ["Ga", 0.8333, 0.5, 0.4566], ["Ga", 0.0, 0.8333, 0.4566], ["Ga", 1.0, 0.3333, 0.4566], ["N", 0.0, 0.5, 0.4422], ["N", 0.1667, 0.8333, 0.4422], ["N", 0.0, 0.0, 0.4422], ["N", 0.1667, 0.3333, 0.4422], ["N", 0.3333, 0.6667, 0.4422], ["N", 0.3333, 0.1667, 0.4422], ["N", 0.5, 0.5, 0.4422], ["N", 0.6667, 0.8333, 0.4422], ["N", 0.5, 0.0, 0.4422], ["N", 0.6667, 0.3333, 0.4422], ["N", 0.8333, 0.6667, 0.4422], ["N", 0.8333, 0.1667, 0.4422], ["Ga", 0.0, 0.5, 0.3981], ["Ga", 0.1667, 0.8333, 0.3981], ["Ga", 0.0, 0.0, 0.3981], ["Ga", 0.1667, 0.3333, 0.3981], ["Ga", 0.3333, 0.6667, 0.3981], ["Ga", 0.3333, 0.1667, 0.3981], ["Ga", 0.5, 0.5, 0.3981], ["Ga", 0.6667, 0.8333, 0.3981], ["Ga", 0.5, 0.0, 0.3981], ["Ga", 0.6667, 0.3333, 0.3981], ["Ga", 0.8333, 0.6667, 0.3981], ["Ga", 0.8333, 0.1667, 0.3981], ["N", 0.1667, 0.6667, 0.3837], ["N", 0.3333, 1.0, 0.3837], ["N", 0.1667, 0.1667, 0.3837], ["N", 0.3333, 0.5, 0.3837], ["N", 0.5, 0.8333, 0.3837], ["N", 0.5, 0.3333, 0.3837], ["N", 0.6667, 0.6667, 0.3837], ["N", 0.8333, 1.0, 0.3837], ["N", 0.6667, 0.1667, 0.3837], ["N", 0.8333, 0.5, 0.3837], ["N", 0.0, 0.8333, 0.3837], ["N", 1.0, 0.3333, 0.3837], ["H", 0.3333, 1.0, 0.3607], ["H", 0.1667, 0.1667, 0.3607], ["H", 0.3333, 0.5, 0.3607], ["H", 0.5, 0.8333, 0.3607], ["H", 0.6667, 0.6667, 0.3607], ["H", 0.6667, 0.1667, 0.3607], ["H", 0.8333, 0.5, 0.3607], ["H", 0.0, 0.8333, 0.3607], ["H", 1.0, 0.3333, 0.3607], ["Ga", 0.999, 0.508, 0.9975], ["Ga", 0.1614, 0.834, 0.9984], ["Ga", 0.9958, 0.9993, 0.0008], ["Ga", 0.161, 0.3338, 0.0004], ["Ga", 0.3291, 0.6688, 0.9992], ["Ga", 0.3296, 0.1664, 0.0024], ["Ga", 0.493, 0.4985, 0.0021], ["Ga", 0.6604, 0.8322, 0.0014], ["Ga", 0.5006, 0.005, 0.9992], ["Ga", 0.6666, 0.3348, 0.9999], ["Ga", 0.8254, 0.6664, 0.9993], ["Ga", 0.8286, 0.1707, 1.0], ["N", 0.1631, 0.6701, 0.0143], ["N", 0.3305, 0.9993, 0.014], ["N", 0.1618, 0.1665, 0.0151], ["N", 0.3277, 0.5005, 0.0149], ["N", 0.4964, 0.8368, 0.0141], ["N", 0.4993, 0.3341, 0.0146], ["N", 0.6601, 0.6654, 0.015], ["N", 0.8294, 0.0027, 0.0142], ["N", 0.6642, 0.1692, 0.0152], ["N", 0.8313, 0.503, 0.014], ["N", 0.9942, 0.8314, 0.014], ["N", 0.9963, 0.3382, 0.0129], ["Ga", 0.1659, 0.6671, 0.0579], ["Ga", 0.3329, 0.9989, 0.0582], ["Ga", 0.1657, 0.1667, 0.0588], ["Ga", 0.3323, 0.5005, 0.0586], ["Ga", 0.499, 0.8338, 0.0582], ["Ga", 0.5008, 0.3336, 0.0587], ["Ga", 0.6665, 0.6666, 0.0588], ["Ga", 0.8329, 0.0007, 0.0583], ["Ga", 0.6662, 0.1668, 0.0586], ["Ga", 0.8338, 0.5007, 0.0579], ["Ga", 0.9995, 0.8325, 0.0581], ["Ga", 0.9994, 0.3347, 0.0578], ["N", 0.0, 0.5, 0.0729], ["N", 0.1667, 0.8333, 0.0729], ["N", 0.0, 0.0, 0.0729], ["N", 0.1667, 0.3333, 0.0729], ["N", 0.3333, 0.6667, 0.0729], ["N", 0.3333, 0.1667, 0.0729], ["N", 0.5, 0.5, 0.0729], ["N", 0.6667, 0.8333, 0.0729], ["N", 0.5, 0.0, 0.0729], ["N", 0.6667, 0.3333, 0.0729], ["N", 0.8333, 0.6667, 0.0729], ["N", 0.8333, 0.1667, 0.0729], ["Ga", 0.0, 0.5, 0.117], ["Ga", 0.1667, 0.8333, 0.117], ["Ga", 0.0, 0.0, 0.117], ["Ga", 0.1667, 0.3333, 0.117], ["Ga", 0.3333, 0.6667, 0.117], ["Ga", 0.3333, 0.1667, 0.117], ["Ga", 0.5, 0.5, 0.117], ["Ga", 0.6667, 0.8333, 0.117], ["Ga", 0.5, 0.0, 0.117], ["Ga", 0.6667, 0.3333, 0.117], ["Ga", 0.8333, 0.6667, 0.117], ["Ga", 0.8333, 0.1667, 0.117], ["N", 0.1667, 0.6667, 0.1315], ["N", 0.3333, 1.0, 0.1315], ["N", 0.1667, 0.1667, 0.1315], ["N", 0.3333, 0.5, 0.1315], ["N", 0.5, 0.8333, 0.1315], ["N", 0.5, 0.3333, 0.1315], ["N", 0.6667, 0.6667, 0.1315], ["N", 0.8333, 1.0, 0.1315], ["N", 0.6667, 0.1667, 0.1315], ["N", 0.8333, 0.5, 0.1315], ["N", 0.0, 0.8333, 0.1315], ["N", 1.0, 0.3333, 0.1315], ["Ga", 0.1667, 0.6667, 0.1756], ["Ga", 0.3333, 1.0, 0.1756], ["Ga", 0.1667, 0.1667, 0.1756], ["Ga", 0.3333, 0.5, 0.1756], ["Ga", 0.5, 0.8333, 0.1756], ["Ga", 0.5, 0.3333, 0.1756], ["Ga", 0.6667, 0.6667, 0.1756], ["Ga", 0.8333, 1.0, 0.1756], ["Ga", 0.6667, 0.1667, 0.1756], ["Ga", 0.8333, 0.5, 0.1756], ["Ga", 0.0, 0.8333, 0.1756], ["Ga", 1.0, 0.3333, 0.1756], ["N", 0.0, 0.5, 0.19], ["N", 0.1667, 0.8333, 0.19], ["N", 0.0, 0.0, 0.19], ["N", 0.1667, 0.3333, 0.19], ["N", 0.3333, 0.6667, 0.19], ["N", 0.3333, 0.1667, 0.19], ["N", 0.5, 0.5, 0.19], ["N", 0.6667, 0.8333, 0.19], ["N", 0.5, 0.0, 0.19], ["N", 0.6667, 0.3333, 0.19], ["N", 0.8333, 0.6667, 0.19], ["N", 0.8333, 0.1667, 0.19], ["Ga", 0.0, 0.5, 0.2341], ["Ga", 0.1667, 0.8333, 0.2341], ["Ga", 0.0, 0.0, 0.2341], ["Ga", 0.1667, 0.3333, 0.2341], ["Ga", 0.3333, 0.6667, 0.2341], ["Ga", 0.3333, 0.1667, 0.2341], ["Ga", 0.5, 0.5, 0.2341], ["Ga", 0.6667, 0.8333, 0.2341], ["Ga", 0.5, 0.0, 0.2341], ["Ga", 0.6667, 0.3333, 0.2341], ["Ga", 0.8333, 0.6667, 0.2341], ["Ga", 0.8333, 0.1667, 0.2341], ["N", 0.1667, 0.6667, 0.2485], ["N", 0.3333, 1.0, 0.2485], ["N", 0.1667, 0.1667, 0.2485], ["N", 0.3333, 0.5, 0.2485], ["N", 0.5, 0.8333, 0.2485], ["N", 0.5, 0.3333, 0.2485], ["N", 0.6667, 0.6667, 0.2485], ["N", 0.8333, 1.0, 0.2485], ["N", 0.6667, 0.1667, 0.2485], ["N", 0.8333, 0.5, 0.2485], ["N", 0.0, 0.8333, 0.2485], ["N", 1.0, 0.3333, 0.2485], ["H", 0.3333, 1.0, 0.2715], ["H", 0.1667, 0.1667, 0.2715], ["H", 0.3333, 0.5, 0.2715], ["H", 0.5, 0.8333, 0.2715], ["H", 0.6667, 0.6667, 0.2715], ["H", 0.6667, 0.1667, 0.2715], ["H", 0.8333, 0.5, 0.2715], ["H", 0.0, 0.8333, 0.2715], ["H", 1.0, 0.3333, 0.2715], ["O", 0.2044, 0.8498, 0.6705], ["Ti", 0.6833, 0.6605, 0.7008], ["O", 0.1943, 0.4334, 0.844], ["O", 0.2738, 0.9215, 0.7223], ["O", 0.9823, 0.3582, 0.7928], ["O", 0.6854, 0.1708, 0.7817], ["O", 0.7424, 0.7063, 0.7888], ["O", 0.6665, 0.3168, 0.6757], ["O", 0.2185, 0.192, 0.8237], ["O", 0.6701, 0.5006, 0.7195], ["O", 0.548, 0.353, 0.7932], ["O", 0.1665, 0.4484, 0.7291], ["O", 0.5158, 0.83, 0.7893], ["Sc", 0.7984, 0.9872, 0.9391], ["O", 0.9758, 0.9372, 0.7909], ["Ti", 0.0119, 0.8914, 0.9275], ["O", 0.7196, 0.8248, 0.6749], ["O", 0.0351, 0.9839, 0.6709], ["Sc", 0.7159, 0.5222, 0.812], ["O", 0.9776, 0.4741, 0.6743], ["O", 0.166, 0.3184, 0.9587], ["Ti", 0.3142, 0.3209, 0.9436], ["O", 0.9681, 0.7215, 0.9095], ["O", 0.5152, 0.0468, 0.958], ["Sc", 0.9994, 0.3192, 0.6966], ["Ti", 0.4627, 0.9065, 0.8179], ["Sc", 0.4024, 0.3754, 0.8154], ["O", 0.1564, 0.6062, 0.7771], ["O", 0.8138, 0.6315, 0.6734], ["O", 0.0305, 0.1194, 0.8639], ["O", 0.3881, 0.0043, 0.8009], ["Sc", 0.6889, 0.6744, 0.8663], ["Sc", 0.3376, 0.0121, 0.9341], ["O", 0.3567, 0.7547, 0.7368], ["Sc", 0.1858, 0.9991, 0.803], ["O", 0.3171, 0.6701, 0.9591], ["O", 0.6916, 0.0334, 0.9061], ["Ti", 0.7545, 0.1916, 0.8199], ["O", 0.328, 0.3219, 0.722], ["Sc", 0.8494, 0.5052, 0.7015], ["O", 0.8861, 0.2377, 0.855], ["Ti", 0.796, 0.886, 0.7994], ["O", 0.3343, 0.4706, 0.7851], ["Sc", 0.0377, 0.7405, 0.8653], ["O", 0.7536, 0.8607, 0.8419], ["O", 0.8554, 0.0971, 0.8079], ["Ti", 0.552, 0.8259, 0.7468], ["Sc", 0.8364, 0.5219, 0.933], ["O", 0.1621, 0.8545, 0.9566], ["Ti", 0.6607, 0.1598, 0.701], ["O", 0.4689, 0.4801, 0.9594], ["Sc", 0.4998, 0.1779, 0.7712], ["O", 0.8441, 0.6395, 0.8505], ["O", 0.7893, 0.6502, 0.9578], ["Sc", 0.8271, 0.0276, 0.8704], ["O", 0.0938, 0.2389, 0.7736], ["O", 0.0962, 0.0119, 0.7253], ["O", 0.8815, 0.9217, 0.9056], ["O", 0.1243, 0.8271, 0.776], ["Sc", 0.9194, 0.7571, 0.7616], ["O", 0.6567, 0.8184, 0.9598], ["O", 0.8761, 0.5704, 0.7821], ["O", 0.3338, 0.1506, 0.6747], ["Ti", 0.1816, 0.7546, 0.7467], ["Sc", 0.6193, 0.6444, 0.9355], ["O", 0.973, 0.1549, 0.7239], ["Sc", 0.4997, 0.3286, 0.7008], ["O", 0.0123, 0.664, 0.7285], ["O", 0.7922, 0.3817, 0.8278], ["O", 0.1777, 0.3644, 0.6731], ["O", 0.6148, 0.0387, 0.84], ["Sc", 0.0589, 0.2376, 0.8265], ["O", 0.6956, 0.3388, 0.9584], ["Ti", 0.6723, 0.1878, 0.933], ["O", 0.6463, 0.5139, 0.9029], ["Sc", 0.3371, 0.512, 0.7004], ["O", 0.3736, 0.7745, 0.8489], ["O", 0.8261, 0.1543, 0.6744], ["O", 0.0013, 0.5432, 0.9565], ["O", 0.5409, 0.6768, 0.7244], ["Ti", 0.5108, 0.3258, 0.891], ["Sc", 0.8953, 0.4119, 0.868], ["Ti", 0.1768, 0.4434, 0.77], ["O", 0.5223, 0.0275, 0.6715], ["O", 0.6004, 0.7387, 0.8984], ["Sc", 0.4764, 0.8252, 0.8922], ["O", 0.2923, 0.147, 0.7688], ["Sc", 0.2095, 0.1194, 0.8675], ["O", 0.5948, 0.976, 0.7212], ["Ti", 0.1845, 0.1867, 0.7441], ["O", 0.3524, 0.6772, 0.6747], ["O", 0.0699, 0.5693, 0.8891], ["Ti", 0.1936, 0.9884, 0.6923], ["Ti", 0.2235, 0.589, 0.8624], ["O", 0.3183, 0.6207, 0.8969], ["O", 0.0726, 0.6079, 0.8364], ["O", 0.3378, 0.3049, 0.903], ["Sc", 0.8957, 0.9713, 0.7019], ["O", 0.8305, 0.7878, 0.724], ["O", 0.3279, 0.1781, 0.9605], ["Ti", 0.9947, 0.5278, 0.8002], ["O", 0.8029, 0.1582, 0.9581], ["O", 0.5018, 0.501, 0.6756], ["Sc", 0.3867, 0.8579, 0.6955], ["O", 0.1518, 0.9317, 0.8469], ["O", 0.1714, 0.013, 0.909], ["Sc", 0.8643, 0.1603, 0.7611], ["O", 0.9708, 0.9806, 0.9596], ["O", 0.8235, 0.2915, 0.7229], ["O", 0.5636, 0.5341, 0.8376], ["O", 0.4404, 0.2569, 0.8557], ["O", 0.5082, 0.1783, 0.9107], ["O", 0.7816, 0.345, 0.9051], ["Sc", 0.1889, 0.6713, 0.9307], ["O", 0.3307, 0.8596, 0.9095], ["O", 0.5392, 0.1946, 0.7258], ["O", 0.7503, 0.941, 0.7606]]}, "definitions": "The barrier for holes is the channel's valence edge less the insulator's, and that for electrons is the insulator's conduction edge less the channel's. By our own rule, the glass's valence edge passes over one filled level for every 20 anions, which in oxides usually puts it 0.2 to 0.7 eV under the highest, and with nitrogen can put it further. Its conduction edge passes over up to as many empty levels that are spread over fewer than ten atoms.", "run_times": ["r²SCAN and HSE06 on the channel's crystal (4 atoms): 11 s on 16 vCPUs (Intel Xeon).", "melt, quench and vibrations of the glass with PET-MAD, 6 runs (108 atoms): 1,281 to 2,616 s each on 4 vCPUs (AMD EPYC, Intel Xeon).", "r²SCAN relaxation of the glass in the DFT code, 6 runs (108 atoms): 129 to 663 s each on 16 vCPUs (AMD EPYC, Intel Xeon).", "levels of the glass in the DFT code, once with HSE06 and twice with dielectric-dependent PBE0, 6 runs (108 atoms): 391 to 522 s each on 16 vCPUs (AMD EPYC, Intel Xeon).", "melt and quench of the insulator on the channel with PET-MAD, 10 runs (285 atoms): 726 to 2,627 s each on 16 vCPUs (AMD EPYC, Intel Xeon).", "r²SCAN relaxation of the stack in the DFT code, 10 runs (375 atoms): 384 to 716 s each on 16 vCPUs (AMD EPYC, Intel Xeon)."]}